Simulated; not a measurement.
{"formula": "Mn2Pt9Zn", "space_group": "P4/mmm", "property": "relaxed structure and formation energy", "method": {"name": "r²SCAN", "program": "our DFT code", "known_error": "On magnetic metals in our tests, it missed measured formation enthalpies by 0.08 eV per atom and volumes by 2% on average. Its competing phases and elements may have used any of our builds. Put on one zero, their energies agreed within 0.13 meV per atom in nine of ten, but about one magnetic run in fifty ended in another state."}, "notes": ["A learned potential took the relaxation's first steps, and DFT finished it. No distortion of lower symmetry was looked for, except any that an order of spins or orbitals brings, so the crystal may be unstable against one.", "The values with spin–orbit coupling rest on a further run, with no atom moved and the spins started along c. All the others leave it out. In our tests on six compounds, our DFT code and VASP differed by 0.01 eV per atom on average in the coupling's effect on the formation energy.", "The hull is built from a list of measured and predicted phases of these elements, in the same method. Most of those were relaxed by a learned potential and then loosely by DFT, which in a few left the potential's cell as it was.", "In our tests the cohesive energies of 22 transition metals missed by 0.4 eV per atom on average, and a compound carries its elements' errors in proportion.", "The states at the Fermi level are averaged over about 0.1 eV.", "A label such as Pt1 counts that element's sites, in the structure's order.", "The formation energy is relative to antiferromagnetic δ-Mn (lower in r²SCAN than its usual form), fcc Pt and hcp Zn.", "Our list of phases has no other structure of this formula, so none was compared.", "r²SCAN can give a metal moments that are too large, or that the real one lacks, and can choose the wrong order."], "values": {"formation_energy_eV_per_atom": -0.47, "energy_above_hull_meV_per_atom": 0, "cohesive_energy_eV_per_atom": 5.39, "band_gap_eV": 0.0, "states_at_fermi_level_per_eV_per_atom": 0.77, "unenhanced_sommerfeld_coefficient_mJ_per_K2_per_mol_of_atoms": 1.81, "density_g_per_cm3": 17.96, "volume_Å3_per_atom": 14.88, "magnetic_order": "ferromagnetic", "kind_of_order_is_decided_in_this_method": true, "net_moment_μB_per_formula_unit": 8.97, "formation_energy_with_spin_orbit_eV_per_atom": -0.446, "band_gap_with_spin_orbit_eV": 0.0, "states_at_fermi_level_with_spin_orbit_per_eV_per_atom": 0.77, "dimensions_of_bonding": 3, "is_polar": false, "nearest_neighbours_Å": {"Mn–Pt": 2.75, "Pt–Pt": 2.75, "Pt–Zn": 2.75}, "neighbours": {"Mn": "12 Pt (4 at 2.75, 4 at 2.76 and 4 at 2.77 Å) [cuboctahedron]", "Pt1": "8 Pt at 2.75 Å and 4 Zn at 2.76 Å [cuboctahedron]", "Pt2": "8 Pt at 2.76 Å and 4 Mn at 2.77 Å [cuboctahedron]", "Pt3": "8 Pt at 2.76 Å and 4 Mn at 2.76 Å [cuboctahedron]", "Pt4": "8 Pt (2 at 2.75 and 6 at 2.76 Å), 2 Zn at 2.75 Å and 2 Mn at 2.75 Å [cuboctahedron]", "Zn": "12 Pt (8 at 2.75 and 4 at 2.76 Å) [cuboctahedron]"}, "shortest_distances_of_other_pairs_Å": {"Mn–Zn": 3.88, "Mn–Mn": 3.91, "Zn–Zn": 3.91}, "lowest_mixture_of_other_formulas": [{"formula": "MnPt6Zn", "space_group": "P4/mmm", "share_of_atoms": 0.667, "formation_energy_eV_per_atom": -0.447, "structure_is_from": "Alexandria"}, {"formula": "MnPt3", "space_group": "Pm-3m", "share_of_atoms": 0.333, "formation_energy_eV_per_atom": -0.515, "structure_is_from": "the Materials Project"}], "energy_above_that_mixture_meV_per_atom": 0}, "structure": {"cell": {"a": 3.908, "c": 11.688}, "sites": [["Mn", "2g", 0, 0, 0.3319], ["Pt", "1c", 0.5, 0.5, 0], ["Pt", "2e", 0, 0.5, 0.5], ["Pt", "2h", 0.5, 0.5, 0.3327], ["Pt", "4i", 0, 0.5, 0.1659], ["Zn", "1a", 0, 0, 0]], "relaxed_in": "r²SCAN", "before_relaxation": {"source": "a calculated one from the Alexandria database", "space_group": "P4/mmm", "cell": {"a": 3.932, "c": 11.763}, "sites": [["Mn", "2g", 0, 0, 0.3323], ["Pt", "1c", 0.5, 0.5, 0], ["Pt", "2e", 0, 0.5, 0.5], ["Pt", "2h", 0.5, 0.5, 0.3333], ["Pt", "4i", 0, 0.5, 0.1675], ["Zn", "1a", 0, 0, 0]]}}, "notes_on_the_results": {"notes": ["The relaxed crystal is itself among the listed phases, one from Alexandria."]}, "run_times": {"relaxation_and_ground_state": ["The learned potential PET-OMat, first guess at the structure, which DFT may not use (12 atoms): 7 s on 4 vCPUs (Intel Xeon).", "Our DFT code, r²SCAN single point, 6 runs (12 atoms, spin-polarised): from 14 s (50 k-points) to 24 s (243 k-points, light settings) on 4 vCPUs (AMD EPYC), summing to 2.0 min.", "Our DFT code, r²SCAN single point, 14 runs (spin-polarised): from 13 s (24 atoms, 100 k-points, light settings) to 62 s (48 atoms, 64 k-points, light settings) on 16 vCPUs (AMD EPYC), summing to 5.5 min.", "Our DFT code, r²SCAN relaxation, 4 runs (spin-polarised): from 13 s (12 atoms, 200 k-points, 5 steps) to 88 s (24 atoms, 324 k-points, 4 steps) on 16 vCPUs, summing to 2.5 min.", "Our DFT code, r²SCAN single point with band energies (12 atoms, 648 k-points, bands at 126 k-points, spin-polarised): 32 s on 16 vCPUs (AMD EPYC).", "Our DFT code, r²SCAN single point with density of states (12 atoms, 128 k-points, 1,024-point k-mesh for the density of states, spin-polarised): 17 s on 16 vCPUs (AMD EPYC).", "Our DFT code, r²SCAN+SOC single point with density of states (12 atoms, 128 k-points, 1,024-point k-mesh for the density of states): 43 s on 16 vCPUs (AMD EPYC).", "Together these used 2.7 vCPU-hours."]}}